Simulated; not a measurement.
{"property": "binding of a point defect to a dislocation", "host": "AlP", "host_structure": "zinc-blende", "dislocation": "30° Shockley partial", "burgers_vector": "1/6⟨112⟩, 2.24 Å long", "line": "⟨110⟩", "glide_plane": "{111}", "core": "Al core", "form": "glide set, with its core atoms paired along the line", "defect": "Si in place of P", "series": ["Substitutes for P, and its vacancy, at the 30° Shockley partial (Al core) in AlP, by defect", "Si in place of P at the dislocations of AlP, by dislocation"], "definition": "The defect's energy in the perfect crystal less that at its best place found at the core, each over the same cell without it, so that a positive value means attraction. The defect is defined by the atoms added and removed, and may take any shape. The main value has the Fermi level 55% of the way up each method's own gap, which is about as near to the middle as the clean cores stay neutral in HSE06, and on each side the charge that HSE06 makes stable there, among those found. The cores' own bands keep their filling.", "cell": "A periodic cell of 576 atoms, 15.5 Å long along the line, has two straight dislocations of opposite sign, joined by a ribbon of intrinsic stacking fault. Each lies 19 Å from the nearest other, and the cell was strained to cancel its mean stress, except along the line. The two cores are chemically unlike, and can carry opposite charges, which shifts each one's electrostatic potential. One dislocation takes the defect.", "method": "Plane-wave PAW DFT in our DFT code, at 0 K, with no vibrations or spin–orbit coupling. Every run has a cutoff of 330 eV (the middle of its fade, and below the program's default for many elements) and Gaussian smearing of 0.01 eV. r²SCAN relaxed the structures, at its own lattice. The values in HSE06 and a dielectric-dependent r²SCAN hybrid (13.6% exact exchange, which is 1/ε∞ in r²SCAN) are single points on those. Each supercell's energy follows our DFT code's search for lower electronic states, magnetic ones included. The reference is a perfect supercell of 576 atoms with the same length along the line. Forces are under 0.02 eV/Å, at the k-point (¼, ¼, ¼). Charged cells have Kumagai and Oba's correction, with r²SCAN's static permittivity (a mean of 9.5), and the two cells are aligned by the potential at the atoms farthest from the cores. A charge counts only where our own test finds its carriers bound to the defect, and not spread through the cell or along a core. A carrier that only a hybrid's own relaxation would trap is missed.", "search": "At the core the learned potential PET-MAD made 68 relaxations, from unlike sites and from random leaps. At each charge of the main search another learned potential relaxed 48 starts. DFT relaxed 29 structures: the lowest of those and some sites picked for their strain or bonding, and at other charges its own lowest and some with a bond opened. The perfect crystal was searched likewise, with 6 in DFT.", "known_errors": "This kind of calculation missed its small check against measurements. In Si, r²SCAN binds neutral O 44% and neutral B 90% more strongly than measured, and neutral Au 53% more weakly, though measurements average over sites. A weaker check of sites, mostly against images of nitride alloys, passed with 9 of 10: in eight cases in GaN, AlN and diamond (four from one experiment) r²SCAN puts the solute on the observed side of the core, as its size alone would, and in GaN it picks the dislocation that gathers more Al, but not the one that gathers more Mg. Binding energies in other hosts, and the charge levels, are unchecked. In 15 repeats, a cell with 1.8 times the atoms changed r²SCAN's binding by 0.025 eV (3%) on average, and by up to 0.08 eV (20%) for a charged dopant in GaAs. In 5, a longer line changed it by 0.016 eV (1%) on average. In 29 random cases, two searches from different seeds, one twice as wide and neither with exchanges of atoms, gave main values within 0.05 eV in 25. For a vacancy and an interstitial in SiC they differed by 0.6 and 0.7 eV (19 and 66%). In 6 cases the energy at some charge differed by over 0.1 eV, so the other charges and the levels are less sure. On 67 bindings in 14 semiconductors, r²SCAN in VASP differed by 0.024 eV (2%) on average, and at most by 0.18 eV (43%), for Cu in InP. That leaves out five in which VASP ended in another spin state, and those in which it gave no value. In 58 tests of r²SCAN, PBEsol and RPBE on small cells, these settings gave forces within 0.5% of those at 600 eV with the default cores.", "doubts": ["A charged defect's binding here includes the electrostatic potential of a charged line, which depends on the distance to the other core, and in a real crystal on its screening.", "Some of these results are doubtful; see the notes after them."], "charge": {"at_the_core": 1, "in_the_perfect_crystal": -1}, "binding_energy_eV": {"r²SCAN": 0.85, "HSE06": 0.96, "dielectric-dependent r²SCAN hybrid": 0.9}, "agreement": "All find attraction. They span 0.11 eV, or 12% of their mean size.", "by_charge": {"+3": {"r²SCAN at the core": "4 Al at 2.34–2.62 Å, 0.0 μB, but not stable while the clean core is neutral, so the core itself may hold these carriers", "r²SCAN in the perfect crystal": "leaves holes in a band"}, "+2": {"r²SCAN at the core": "4 Al at 2.33–2.63 Å, 1.0 μB, but not stable while the clean core is neutral, so the core itself may hold these carriers", "r²SCAN in the perfect crystal": "not calculated"}, "+1": {"r²SCAN at the core": "4 Al at 2.33–2.62 Å, 0.0 μB", "r²SCAN in the perfect crystal": "4 Al at 2.41–2.53 Å, 2.0 μB", "binding_eV": {"r²SCAN": 2.43, "HSE06": 2.59}}, "0": {"r²SCAN at the core": "4 Al at 2.37–2.45 Å, 1.0 μB", "r²SCAN in the perfect crystal": "4 Al at 2.40–2.51 Å, 1.0 μB", "binding_eV": {"r²SCAN": 1.05, "HSE06": 1.06}}, "−1": {"r²SCAN at the core": "4 Al at 2.37–2.45 Å, 0.0 μB", "r²SCAN in the perfect crystal": "4 Al at 2.38 Å, 0.0 μB", "binding_eV": {"r²SCAN": 0.18, "HSE06": 0.18}}}, "charge_levels": {"about": "Transitions between the charges that count, in eV above the perfect crystal's valence edge, so with no shallow, hydrogen-like ones. HSE06 has only the charges that r²SCAN makes stable, or nearly so, in or near its gap, at the core or in the crystal. The core's are given only within the window in which the clean core stays neutral, as judged by the clean array's bands and by opening a bond to trap two carriers. Here it's narrowed by a deeper trap, which separate runs found by relaxing a guest's charged form without the guest.", "r²SCAN": {"crystal's_gap": 1.92, "in_the_perfect_crystal": {"+1/0": 0.05, "0/−1": 0.49}, "window": [1.04, 1.85], "at_the_core": {"+1/−1": 1.39}, "binding_eV_with_the_Fermi_level_at_the_window's_ends": [0.89, 0.18]}, "HSE06": {"crystal's_gap": 2.28, "in_the_perfect_crystal": {"+1/0": 0.2, "0/−1": 0.69}, "window": [1.26, 2.28], "at_the_core": {"+1/−1": 1.64}, "binding_eV_with_the_Fermi_level_at_the_window's_ends": [0.95, 0.18]}}, "by_place": {"about": "r²SCAN's binding at each unlike place that it relaxed, with the charge −1 there and in the perfect crystal. It leaves out 1 where the defect didn't hold that charge or the other dislocation changed, which may be lower.", "columns": ["x from the core's middle (Å)", "y", "the clean site's volume (% over the crystal's)", "nearest atoms", "binding (eV)"], "rows": [[-0.4, -3.5, 4.2, "4 Al at 2.37–2.45 Å", 0.18], [-0.4, -3.5, 4.9, "4 Al at 2.37–2.45 Å", 0.13], [8.5, -10.0, 0.0, "4 Al at 2.38 Å", 0.01, "between the dislocations"], [2.0, -0.4, 8.0, "4 Al at 2.38–2.42 Å", -0.06], [-1.8, -0.4, 7.1, "4 Al at 2.37–2.42 Å", -0.13], [2.2, -0.5, -0.1, "4 Al at 2.38–2.39 Å", -0.21], [-1.0, 6.0, -2.1, "4 Al at 2.35–2.37 Å", -0.28], [-2.0, -0.5, -1.2, "4 Al at 2.36–2.39 Å", -0.29]]}, "structures_in_r²SCAN": {"about": "Of the main states. Atoms are given in Å from the guest, with z along the line, and at the core y normal to {111}. The crystal's nearest neighbours are 2.37 Å apart. A Löwdin charge depends on its basis, and suits only a comparison of the two places.", "clean_core": {"period_ang": 7.75, "in_7.75_ang_of_line": {"rings_of_3_4_5_or_7_atoms": {"5": 3}, "atoms_without_their_four_usual_neighbours": {"Al bonded to 1 Al and 3 P": 2}}, "shortest_and_longest_bonds_ang": {"Al–P": [2.32, 2.46], "Al–Al": [2.59, 2.59]}, "least_and_greatest_bond_angle_deg": [87, 127]}, "at_the_core": {"ang_from_the_core's_middle": 2.0, "side": "level with its middle", "clean_site's_Voronoi_volume_percent_over_the_crystal's": -0.1, "clean_site's_neighbours": {"Al": 4}, "electron's_potential_energy_at_the_clean_site_over_the_far_atoms'_eV": 0.3, "nearest_atoms": "4 Al at 2.33–2.62 Å", "ang_off_its_site": 0.49, "host_atoms_that_moved_over_0.3_bonds": 0, "Lowdin_charge_e": -0.38, "moment_added_to_the_cell_muB": 0.0, "charge_correction_eV": 0.08, "atoms": ["Si 0.00 0.00 0.00", "Al -1.91 1.09 0.79", "Al 1.44 0.84 -1.75", "Al -0.14 -2.43 -0.11", "Al 1.14 0.87 2.19", "Al -1.58 0.93 -2.51", "P 0.21 -0.03 -3.65", "P 1.53 3.20 -1.38", "P 1.01 -3.16 1.87", "P -1.83 3.38 0.86", "P 1.05 -3.23 -2.00", "P 3.59 -0.05 -1.73", "P -2.41 -3.17 -0.41", "P 3.38 0.00 2.15", "P -3.87 -0.01 1.23", "Al 0.43 4.02 0.59", "P 0.03 0.04 4.15"]}, "in_the_perfect_crystal": {"nearest_atoms": "4 Al at 2.38 Å", "ang_off_its_site": 0.0, "host_atoms_that_moved_over_0.3_bonds": 0, "Lowdin_charge_e": -0.44, "moment_added_to_the_cell_muB": 0.0, "charge_correction_eV": 0.08, "atoms": ["Si 0.00 0.00 0.00", "Al -1.12 0.79 -1.94", "Al -1.12 0.79 1.94", "Al 2.24 0.79 0.00", "Al 0.00 -2.38 0.00", "P -0.01 0.00 -3.90", "P -0.01 0.00 3.90", "P -2.25 -3.19 0.00", "P 2.26 3.18 0.00", "P 3.38 0.00 1.94", "P 3.38 0.00 -1.94", "P 1.12 -3.19 1.94", "P 1.12 -3.19 -1.94", "P -3.38 0.01 -1.96", "P -1.13 3.18 -1.96", "P -3.38 0.01 1.96", "P -1.13 3.18 1.96"]}}, "notes_on_the_results": {"doubts": ["In HSE06 the clean cell would itself take up charge at that Fermi level, so the neutral line isn't the true reference there."]}, "run_times": ["r²SCAN relaxation of the host alone in the dipole's cell, with a search for lower electronic states, in our DFT code (576 atoms): 26 s on one H100.", "a search of a defect's sites and shapes, with the learned potential PET-MAD, 2 runs (576 atoms): 162 to 323 s each on 16 vCPUs (AMD EPYC).", "r²SCAN relaxation of the defect in the dipole's cell, with a search for lower electronic states, in our DFT code, 29 runs (576 atoms): 25 to 60 s each on one H100.", "relaxations with a learned potential, and not DFT, 9 runs (576 atoms): 4 to 9 s each on one shared H100.", "r²SCAN relaxation of the host after the guest has left, in the dipole's cell, with a search for lower electronic states, in our DFT code (576 atoms): 40 s on one H100.", "HSE06 single point of the defect in the dipole's cell, with a search for lower electronic states, in our DFT code, 5 runs (576 atoms): 46 to 49 s each on one H100.", "HSE06 single point of the host alone in the dipole's cell, with a search for lower electronic states, in our DFT code (576 atoms): 45 s on one H100.", "r²SCAN relaxation of carriers that the clean core traps, in the dipole's cell, with a search for lower electronic states, in our DFT code, 2 runs (576 atoms): 24 to 43 s each on one H100.", "HSE06 single point of carriers that the clean core traps, in the dipole's cell, with a search for lower electronic states, in our DFT code (576 atoms): 45 s on one H100.", "dielectric-dependent r²SCAN hybrid single point of the defect in the dipole's cell, with a search for lower electronic states, in our DFT code (576 atoms): 70 s on one H100.", "dielectric-dependent r²SCAN hybrid single point of the host alone in the dipole's cell, with a search for lower electronic states, in our DFT code (576 atoms): 65 s on one H100.", "r²SCAN relaxation of the host alone in the perfect supercell, with a search for lower electronic states, in our DFT code (576 atoms): 24 s on one H100.", "r²SCAN relaxation of the defect in the perfect supercell, with a search for lower electronic states, in our DFT code, 6 runs (576 atoms): 29 to 385 s each on one H100.", "HSE06 single point of the defect in the perfect supercell, with a search for lower electronic states, in our DFT code, 3 runs (576 atoms): 48 to 58 s each on one H100.", "HSE06 single point of the host alone in the perfect supercell, with a search for lower electronic states, in our DFT code (576 atoms): 44 s on one H100.", "dielectric-dependent r²SCAN hybrid single point of the defect in the perfect supercell, with a search for lower electronic states, in our DFT code (576 atoms): 66 s on one H100.", "dielectric-dependent r²SCAN hybrid single point of the host alone in the perfect supercell, with a search for lower electronic states, in our DFT code (576 atoms): 68 s on one H100."]}